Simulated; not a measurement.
{"formula": "MnFeAs", "space_group": "P4/nmm", "property": "surface energy and work function", "of": {"face": "(1 0 0)", "terminations": ["MnFeAs, with MnFeAs at 1.85 Å beneath it as cut", "MnFeAs, with MnFeAs at 1.85 Å beneath it as cut"]}, "method": {"name": "r²SCAN on a slab", "program": "dft", "known_error": "In our r²SCAN tests on four faces of Fe and Ni, work functions were 0.25 to 1.0 eV too low, and Fe's mean surface energy matched measurement; other magnets' are untested."}, "notes": ["The slab was started in the crystal's magnetic order, and no other was tried at the face.", "The surface stress is rough: in our test on one face of a metal, it went from 0.8 to 1.9 N/m with the mesh and the thickness.", "The moments are sizes, for each element's outermost atoms, however deep those lie. Each is within a sphere whose radius is about 0.4 of its atom's shortest bond, so a change in that bond at the face changes the value by that alone.", "The cut breaks 16.8 Mn–As (2.65 to 2.66 Å), 8.4 Fe–As (2.51 to 2.53 Å), 8.4 Fe–Fe (2.61 Å) and 8.4 Mn–Fe (2.85 to 2.91 Å) bonds per nm², for the two new faces together.", "The slab's two sides end in the same planes, but their atoms may lie differently, so its energy and stress are their means, and any pair of numbers has one for each.", "The slab is bare and stoichiometric. A learned potential (PET-OMat) chose its cut and starting positions, from which r²SCAN relaxed it, with its middle held. A reconstruction may have been missed, and no other thickness was tried.", "The remaining notes are on the crystal's structure and ground state.", "r²SCAN puts the magnetic metals Cr, Fe and Co too low in energy beside many of their compounds, so one that has been made can seem unstable, most of all where that element is among its competing phases.", "A non-collinear magnetic order, of which none was calculated, may be lower.", "In square sheets of Fe in tetrahedra, r²SCAN gives moments that are too large, and often a gap. Real crystals with such sheets are mostly metals, with smaller moments or, as in FeSe and LiFeAs, no magnetic order.", "r²SCAN can give a metal moments that are too large, or that the real one lacks, and can choose the wrong order.", "r²SCAN's large moments on Mn made several metals' volumes over 5% too large in our tests."], "caution": "The crystal's structure or ground state is in some doubt; see the notes after the results.", "structure": {"origin_choice": 2, "cell": {"a": 3.693, "c": 6.435}, "sites": [["Mn", "2c", 0.25, 0.25, 0.3435], ["Fe", "2a", 0.75, 0.25, 0], ["As", "2c", 0.25, 0.25, 0.7325]], "relaxed_in": "r²SCAN", "starting_structure": "a calculated one from the Materials Project", "slab": {"atoms": 18, "thickness_A": 11.1, "surface_cell": {"a": 3.69, "b": 6.44, "gamma": 90.0}}}, "values": {"mean_surface_energy_J_per_m2": 1.29, "work_function_eV": [4.33, 4.41], "mean_tensile_surface_stress_averaged_over_directions_N_per_m": 0.9, "outer_atoms_move_out_from_slab_middle_A": [{"Mn": -0.17, "Fe": -0.28, "As": 0.16}, {"Mn": -0.08, "Fe": -0.2, "As": 0.14}], "moment_within_spheres_of_topmost_atoms_μB": [{"Mn": 4.15, "Fe": 2.67}, {"Mn": 4.12, "Fe": 2.78}], "their_moment_within_spheres_in_the_crystal_μB": [{"Mn": 3.78, "Fe": 2.78}, {"Mn": 3.85, "Fe": 2.78}]}, "ground_state": {"method": "r²SCAN", "program": "dft", "energy_above_hull_meV_per_atom": 4, "magnetic_order": "ferrimagnetic", "kind_of_order_is_decided_in_this_method": false}, "notes_on_the_results": {"notes": ["Another cut of this face gives 1.32 J/m².", "The remaining notes are on the crystal's structure and ground state.", "The magnetic order is undecided, since the lowest states are too close to rank with confidence.", "In its magnetic order, a distortion shifts atoms by up to 0.02 Å, which is averaged out in the structure that is given."]}, "run_times": {"this_property": ["The learned potential PET-OMat, first guess at the structure, which DFT may not use (6 atoms): 10 s on 4 vCPUs (Intel Xeon).", "The learned potential PET-OMat, screening and relaxations of candidate slabs, 3 runs (at most 96 atoms): from 70 s (1 face) to 2.2 min (12 faces) on 16 vCPUs, summing to 4.7 min.", "r²SCAN relaxation in a fixed cell, 5 runs (spin-polarised, cell with vacuum): from 22 s (12 atoms, 100 k-points, 5 steps) to 8.2 min (48 atoms, 21 k-points, 11 steps) on 16 vCPUs, summing to 14 min.", "r²SCAN single point, 10 runs (spin-polarised): from 17 s (6 atoms, 2,475 k-points) to 5.0 min (48 atoms, 55 k-points, cell with vacuum) on 16 vCPUs, summing to 15 min.", "Together these used 9.1 vCPU-hours.", "These runs were for 5 cuts of its faces together."]}}